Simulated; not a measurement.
{"formula": "CaPd3P", "space_group": "Aea2", "property": "plasma frequency and Fermi velocity", "method": {"name": "r²SCAN", "program": "The DFT code and BoltzTraP2 26.3.1", "known_error": "In our tests on 28 metals, its plasma frequencies missed the measured ones by 13% in the median and were mostly too high, most of all in the magnets Fe and FeSn, at 1.7 and 2.6 times the measured."}, "notes": ["BoltzTraP2 interpolated the bands from 1815 irreducible k-points. The sums over the Fermi surface are at 300 K, without spin–orbit coupling. The plasma frequency is Drude's, unscreened. All electrons are taken to have one mean free path λ, which isn't calculated. Correlations that make electrons heavier are left out."], "values": {"plasma_frequency_eV": 2.72, "rms_fermi_velocity_1e5_m_per_s": 4.15, "resistivity_times_mean_free_path_1e-16_ohm_m2": 30.2, "lowest_plasma_frequency_eV": 2.52, "highest_plasma_frequency_eV": 2.94, "resistivity_times_mean_free_path_along_best_axis_1e-16_ohm_m2": 29.4, "resistivity_times_mean_free_path_along_worst_axis_1e-16_ohm_m2": 31.4}, "structure": {"cell": {"a": 8.895, "b": 9.136, "c": 8.773}, "sites": [["Ca", "4a", 0, 0, 0], ["Ca", "4a", 0, 0, 0.449], ["Pd", "8b", 0.0434, 0.219, 0.7096], ["Pd", "8b", 0.2161, 0.2524, 0.9809], ["Pd", "8b", 0.2221, 0.4497, 0.2298], ["P", "8b", 0.1946, 0.1865, 0.2399]], "relaxed_in": "r²SCAN", "starting_structure": "a calculated one from the Open Quantum Materials Database"}, "ground_state": {"method": "r²SCAN", "program": "dft", "energy_above_hull_meV_per_atom": 0, "magnetic_order": "none"}, "notes_on_the_results": {"notes": ["The plasma frequency is 2.94 eV along a, 2.68 along b and 2.52 along c, with a root mean square of 2.72.", "The resistivity times λ is 29.4 × 10⁻¹⁶ Ω m² along a, 29.9 along c and 31.4 along b, with a harmonic mean of 30.2."]}, "run_times": {"this_property": ["r²SCAN single point with band energies, 12 runs (20 atoms, 144 k-points): from 25 s (bands at 48 k-points) to 2.3 min (bands at 605 k-points) on 16 vCPUs (AMD EPYC), summing to 19 min.", "BoltzTraP2, band interpolation and Boltzmann transport, 5 runs (20 atoms, 6 bands): from 3 s (48 irreducible k-points) to 18 s (1,815 irreducible k-points) on 4 vCPUs (AMD EPYC), summing to 33 s.", "Together these used 5.2 vCPU-hours."]}}